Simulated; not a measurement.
{"fragment": "CH2CH2I", "formula": "C2H4I", "covered_by": "(Cp)*, 3 in the cell, or 1.9 a nm²", "abbreviations": {"Cp": "cyclopentadienyl, C5H5"}, "face": "Ru(0001)", "about": "Part of a network of reactions for the thermal atomic layer deposition of Ru on itself. The slab was cut from the crystal at rev-vdW-DF2's lattice (a = 2.711, c = 4.276 Å), and is 6.4 Å thick, with its lowest 50% of atoms held. In rev-vdW-DF2's tests of this slab with Cl, CO and an adatom, a finer k-mesh than the energies' moved an energy of adsorption by up to 0.01 eV (0.5%), a wider cell (where the site was the same) by 0.01 eV (0.6%), and more held layers by 0.07 eV (3.3%), where the percentages are of those energies' mean size.", "method": "Plane-wave PAW DFT in our DFT code. rev-vdW-DF2 made the structures and vibrations, from starts that learned potentials proposed, and r²SCAN+rVV10, optB88-vdW and RPBE are single points on those structures. optB88-vdW is close kin to rev-vdW-DF2, so their agreement shows little. RPBE has no dispersion, so it binds large fragments too weakly, to the slab and to each other. A star marks what is adsorbed. Energies are electronic, with no zero-point energy unless they say so. PET-MAD ran with D3 dispersion. The slab is Ru100, with its lowest 50 atoms held, in a cell of 1.59 nm² by 22.5 Å, with a dipole correction. Its k-mesh is 2×2 shifted for structures and 3×3 shifted for energies, which are extrapolated from a Gaussian smearing of 0.2 eV. Each energy had a search for lower electronic states. rev-vdW-DF2's also tested for a magnet, and the other methods have spin only where it found one. In a bond or a structure the slab's atoms are marked (s) and the layer's (l), and z is from the slab's highest atom under the layer alone. Atoms count as bonded within 1.22 times the sum of their covalent radii plus 0.1 Å, and hollows of different stacking aren't told apart. The layer's copies are spectators, and whatever the equation names is added to them. Every structure has that same count, which stay whole on the slab but are arranged anew, and its energy is taken against the layer alone, as its own search arranged it, which needn't be the lowest way. What is added can squeeze the spectators into the rest of a small cell, which can cost more than on a wide face at this coverage. Only a metal atom that is added, bare or in a complex, may bond to spectators, and not if one of its ligands is their like. Any other bond to one counts as another species, and so as another step. Whether such a layer would form, or last at a process's temperature, isn't tested here.", "the_layer_alone_in_rev-vdW-DF2": {"copies_by_their_bonds": {"C to 1 Ru (×5)": 3}}, "known_errors": ["Against 9 binding energies of H, O and small molecules on Ru, Rh and Ir, derived from measurements, the mean absolute error was 0.33 eV (29% of the mean size) in rev-vdW-DF2, 0.49 (43%) in r²SCAN+rVV10, 0.33 (29%) in optB88-vdW and 0.29 (25%) in RPBE. In rev-vdW-DF2, all of them were too strong. RPBE's error is mostly that of NH₃ and two alkanes, which it binds too weakly or not at all. In rev-vdW-DF2, 7 differences between them of over 0.2 eV (0.61 on average) were 25% off, and 100% had the right sign. So rev-vdW-DF2 missed our pass mark (0.2 eV and 25%, with differences under 50% off and 85% right in sign). Trends between faces are barely tested. No measured case had a halogen, a precursor or a large ligand, or was on Mo or a compound.", "That check is of clean faces. Among spectators only two values were checked, water's binding among O on Ru and CO's barrier to burning among O on Rh (with 0.44 of a layer, against the measured 0.5), and the mean absolute error was 0.18 eV (20% of the mean size) in rev-vdW-DF2, 0.33 (37%) in r²SCAN+rVV10, 0.18 (21%) in optB88-vdW and 0.27 (30%) in RPBE. These are too few for a pass.", "A lower arrangement may exist. A fragment that is no step's reactant has seldom had such a start.", "Of 161 random states and tops on covered faces, a search twice as long from another seed found one lower by over 0.1 eV for 29 (18%), by 1.12 eV at most, and only a higher one for 25. It found one for 1 of the 2 that had none.", "In 14 random cases with no spin in the narrower cells, VASP's r²SCAN+rVV10 gave the saddles' heights over their two ends within 0.008 eV of this program's on average (1.0% of their mean size), and 0.04 eV at worst."], "search": "The learned potential PET-MAD relaxed 69 starts, and then 32 changes to the lowest. Some were set aside, as it broke up (22 starts); it bonded to a spectator (5 starts). Another learned potential relaxed the lowest again. DFT relaxed 4 of the proposed structures.", "outcome": "No minimum was found in which it and the layer both stay whole, with no bond between them that would count as another species. In rev-vdW-DF2 the lowest of the starts that broke gave C2H4* + I*.", "run_times": ["a search for a fragment's layers with the learned potential PET-MAD (180 atoms): 3,117 s on 16 vCPUs (AMD EPYC).", "anneals by molecular dynamics, and relaxations with a learned potential, and not DFT (130 atoms): 112 s on one shared H100.", "relaxations with a learned potential, and not DFT, 2 runs (130 to 137 atoms): 1 to 4 s each on one shared H100.", "rev-vdW-DF2 relaxation of a slab in our DFT code, 8 runs (130 to 137 atoms): 353 to 2,619 s each on 16 vCPUs (AMD EPYC, Intel Xeon).", "rev-vdW-DF2 single point on a slab in our DFT code, with a search for lower electronic states, 3 runs (130 atoms): 76 to 1,208 s each on 16 vCPUs (AMD EPYC).", "a search for a fragment's poses with the learned potential PET-MAD (107 atoms): 1,117 s on 16 vCPUs (AMD EPYC).", "a search for a fragment's poses among spectators with the learned potential PET-MAD (137 atoms): 577 s on 16 vCPUs (AMD EPYC).", "r²SCAN+rVV10 single point on a slab in our DFT code, with a search for lower electronic states (130 atoms): 433 s on 16 vCPUs (AMD EPYC).", "optB88-vdW single point on a slab in our DFT code, with a search for lower electronic states (130 atoms): 132 s on 16 vCPUs (AMD EPYC).", "RPBE single point on a slab in our DFT code, with a search for lower electronic states (130 atoms): 126 s on 16 vCPUs (AMD EPYC)."]}